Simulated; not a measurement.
{"formula": "CaSiTeO6", "space_group": "P312", "property": "surface energy and band edges", "of": {"face": "(1 0 -1 1)", "terminations": ["O, with O at 0.20 Å and Si at 0.56 Å beneath it as cut", "2 O, with Te at 0.49 Å beneath it as cut"]}, "method": {"name": "r²SCAN on a slab", "program": "dft"}, "notes": ["The cut breaks 6.1 Ca–O (2.38 Å), 3.1 Si–O (1.80 Å) and 3.1 Te–O (1.92 Å) bonds per nm², for the two new faces together.", "The slab's two sides differ, so its energy and stress are their means, and any pair of numbers is in the order of the terminations.", "The slab is bare and stoichiometric. A learned potential (PET-OMat) chose its cut.", "The values leave out spin–orbit coupling.", "The remaining notes are on the crystal's structure and ground state.", "The gap in r²SCAN is typically 20 to 30% too narrow, by our tests."], "caution": "Some of these results are doubtful; see the notes after them.", "values": {"mean_surface_energy_J_per_m2": null, "ionisation_energy_eV": null, "electron_affinity_eV": null}, "structure": {"cell": {"a": 4.921, "c": 5.077}, "sites": [["Ca", "1a", 0, 0, 0], ["Si", "1d", "1/3", "2/3", 0.5], ["Te", "1f", "2/3", "1/3", 0.5], ["O", "6l", 0.019, 0.3848, 0.7034]], "relaxed_in": "r²SCAN", "starting_structure": "a calculated one, made by putting other elements into a structure from the Materials Project or the Crystallography Open Database and relaxing it with the learned potential PET-OMat", "slab": {"atoms": 54, "thickness_A": 19.6, "surface_cell": {"a": 4.92, "b": 7.07, "gamma": 69.6}}}, "ground_state": {"method": "r²SCAN", "program": "dft", "energy_above_hull_meV_per_atom": 10, "magnetic_order": "none"}, "notes_on_the_results": {"notes": ["As cut, the slab has an electric field inside, from a polar cut or from charge that passes between its sides, and it wasn't relaxed. Another termination of this face needn't have one. Such a field tilts a slab's levels, and makes its energy depend on its thickness. So its figures are unreliable, and none is given as a value."], "on_the_method": {"known_error": "None applies, since it gives no value."}}, "run_times": {"this_property": ["The learned potential PET-OMat, first guess at the structure, which DFT may not use (9 atoms): 11 s on 4 vCPUs (Intel Xeon).", "The learned potential PET-OMat, screening and relaxations of candidate slabs, 5 runs (at most 128 atoms): from 2.0 min (1 face) to 11 min (13 faces) on 16 vCPUs, summing to 21 min.", "r²SCAN single point, 11 runs: from 18 s (54 atoms, 9 k-points, cell with vacuum) to 2.4 min (54 atoms, 88 k-points, cell with vacuum) on 16 vCPUs (AMD EPYC), summing to 9.5 min.", "r²SCAN single point, 6 runs: from 7 s (9 atoms, 120 k-points) to 47 s (54 atoms, 6 k-points, cell with vacuum) on 4 vCPUs, summing to 2.8 min.", "r²SCAN single point, 3 runs: from 10 s (9 atoms, 126 k-points) to 2.1 min (9 atoms, 1,760 k-points) on 4 vCPUs, summing to 2.9 min.", "r²SCAN relaxation in a fixed cell, 6 runs (cell with vacuum): from 27 s (54 atoms, 6 k-points, 6 steps) to 43 s (81 atoms, 6 k-points, 6 steps) on 16 vCPUs (AMD EPYC), summing to 3.5 min.", "r²SCAN single point with band energies, 3 runs (cell with vacuum): from 61 s (72 atoms, 12 k-points, bands at 22 k-points) to 74 s (81 atoms, 9 k-points, bands at 16 k-points) on 16 vCPUs (AMD EPYC), summing to 3.4 min.", "r²SCAN single point with band energies, 2 runs (9 atoms, bands at 1 k-point): 7 s (4×4×4 k-mesh) and 8 s (81 k-points) on 4 vCPUs (AMD EPYC).", "HSE06 single point with band energies (9 atoms, 4×4×4 k-mesh, bands at 4 k-points): 27 s on 16 vCPUs (AMD EPYC).", "HSE06 single point, 3 runs (cell with vacuum): from 44 s (54 atoms, 4 k-points) to 63 s (45 atoms, 6 k-points) on 16 vCPUs (AMD EPYC), summing to 2.8 min.", "Together these used 11 vCPU-hours.", "These runs were for 5 cuts of its faces together."]}}